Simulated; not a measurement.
{"formula": "Y2Ir4SnGe3", "space_group": "P-4m2", "property": "Mössbauer parameters", "of": {"nucleus": "193Ir"}, "method": {"name": "r²SCAN", "program": "dft", "known_error": "These runs use's own PAW data, which differ from the ground state's."}, "notes": ["Spin–orbit coupling is left out, which can move the gradients at and beside Ir and Sn. In our tests it moved some heavy elements' by next to nothing, and Bi's in Bi₂Se₃ by over half."], "structure": {"cell": {"a": 4.188, "c": 10.516}, "sites": [["Y", "2g", 0, 0.5, 0.2402], ["Ir", "1a", 0, 0, 0], ["Ir", "1b", 0.5, 0.5, 0], ["Ir", "2g", 0, 0.5, 0.645], ["Sn", "1c", 0.5, 0.5, 0.5], ["Ge", "1d", 0, 0, 0.5], ["Ge", "2g", 0, 0.5, 0.8727]], "relaxed_in": "r²SCAN", "starting_structure": "a calculated one from the Alexandria database"}, "values": {"sites": {"Ir1": {"isomer_shift_mm_per_s": -0.49, "quadrupole_splitting_mm_per_s": 1.65, "Vzz_1e21_V_per_m2": 10.7, "asymmetry": 0, "Vzz_axis": "along c"}, "Ir2": {"isomer_shift_mm_per_s": -0.49, "quadrupole_splitting_mm_per_s": 1.59, "Vzz_1e21_V_per_m2": 10.3, "asymmetry": 0, "Vzz_axis": "along c"}, "Ir3": {"isomer_shift_mm_per_s": 0.6, "quadrupole_splitting_mm_per_s": -1.35, "Vzz_1e21_V_per_m2": -8.67, "asymmetry": 0.25, "Vzz_axis": "along c (towards a neighbouring Ge)"}}, "mean_isomer_shift_mm_per_s": 0.06}, "ground_state": {"method": "r²SCAN", "program": "dft", "energy_above_hull_meV_per_atom": 80, "magnetic_order": "none"}, "notes_on_the_results": {"notes": ["The parameters are for atoms at rest. Velocities are for the γ ray of 73 keV. The splitting has the sign of eQVzz, for the ground level's tabulated quadrupole moment Q of +751 mb (Stone, IAEA, INDC(NDS)-0833, 2021). A site's number counts its element's sites in the structure's order.", "By Löwdin's projections in the DFT code, Ir1's d orbitals hold 8.11 electrons, and dxy + dx²−y² − (dxz + dyz)/2 − dz² is −0.19, with z along the axis of Vzz; Ir2's d orbitals hold 8.11 electrons, and dxy + dx²−y² − (dxz + dyz)/2 − dz² is −0.17, with z along the axis of Vzz; Ir3's d orbitals hold 8.22 electrons, and dxy + dx²−y² − (dxz + dyz)/2 − dz² is +0.03, with z along the axis of Vzz. These counts move charge from anions to cations, so they compare only between sites with like neighbours, and to about 0.03 electron. A positive imbalance makes Vzz more positive, but uneven p orbitals, which aren't counted, often outweigh it.", "The isomer shift is against Ir metal, from the density at the nucleus by a straight line that is fitted to the measured shifts of 7 sites. So few sites make the known error itself unsure, and five of them are complex ions, which we calculated in salts of our own choice."]}, "run_times": {"this_property": ["r²SCAN single point with electric field gradients (10 atoms, 2,250 k-points): 4.4 min on 4 vCPUs (Intel Xeon).", "r²SCAN single point with electric field gradients on a coarser k-mesh as a check (10 atoms, 968 k-points): 78 s on 4 vCPUs (Intel Xeon).", "r²SCAN single point (10 atoms, 486 k-points): 34 s on 4 vCPUs (AMD EPYC).", "Together these used 25 vCPU-minutes."]}}